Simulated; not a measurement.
{"formula": "K5TlF6", "space_group": "C2/m", "property": "Bader charges", "method": {"name": "r²SCAN, with Bader's analysis of the density", "program": "our DFT code", "known_error": "In our tests on over 100 crystals, our DFT code's and VASP's mean charges of an element differed by 0.01 e in the median, and by about 0.3 e at most, in perchlorates, where our DFT code's match a calculation with all the electrons."}, "notes": ["A Bader charge is not an oxidation state: in a salt it's usually smaller, and in an alloy it also counts how the atoms share the space.", "Our own script averages the atoms' charges, and gives any maximum of the density on a bond between two like atoms of a non-metal or metalloid to those atoms.", "The values leave out spin–orbit coupling.", "The remaining notes are on the crystal's structure and ground state.", "Without spin–orbit coupling, the gap in r²SCAN of a halide of Tl or Pb is typically about 10% too narrow.", "With spin–orbit coupling a gap in r²SCAN is usually too narrow, so it needn't be nearer the real one than the gap without."], "structure": {"cell": {"a": 6.57, "b": 11.376, "c": 6.569, "beta": 109.5}, "sites": [["K", "2a", 0, 0, 0], ["K", "4g", 0, 0.3349, 0], ["K", "4h", 0, 0.1669, 0.5], ["Tl", "2d", 0, 0.5, 0.5], ["F", "4i", 0.2431, 0, 0.7545], ["F", "8j", 0.2442, 0.1708, 0.2453]], "relaxed_in": "r²SCAN", "starting_structure": "a calculated one from the Alexandria database"}, "values": {"mean_charges_e": {"K": 0.87, "Tl": 0.81, "F": -0.86}, "mean_basin_volumes_Å3": {"K": 19.4, "Tl": 29.2, "F": 17.5}}, "ground_state": {"method": "r²SCAN", "program": "our DFT code", "energy_above_hull_meV_per_atom": 9, "magnetic_order": "none"}, "run_times": {"this_property": ["Our DFT code, r²SCAN single point with Bader charges (12 atoms, 192 k-points): 23 s on 4 vCPUs (Intel Xeon)."]}}